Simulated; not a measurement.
{"material": "amorphous Si₇₆Al₁₇Zr₇ oxynitride with 73% N", "family": "silicate glasses and oxynitrides", "design": {"base": "Si", "second": "Al", "second_percent": 17, "third": "Zr", "third_percent": 7, "fourth": null, "fourth_percent": 0, "nitrogen": 73}, "nominal_atomic_percent": {"Al": 7.07, "N": 42.62, "O": 15.76, "Si": 31.63, "Zr": 2.91}, "method": "One cell of this glass, which learned potentials quenched from the melt and DFT then relaxed. One cell's values scatter about the glass's. Springs kept the hot anions from pairing. So fast a quench leaves more disorder than a real glass has, and the composition may really crystallise or unmix. VASP then calculated the cells in r²SCAN+rVV10 at one k-point, without spin. A cell counts as relaxed if no force is over 0.15 eV/Å. A learned potential proposes how the ions follow a strain or a field, and directions in which it slides are pinned. That can leave one cell's modulus a fifth too high. The moduli are Voigt's averages, an upper bound. Neighbours are counted within 1.32 times the cation's usual distance to its three nearest anions, and their means are over the cations. The mean bond length averages each kind of bond's median. The formation energy is from the elements' crystals and molecules, whose runs had their own cutoff and k-meshes, with no correction. The electrons' responses are plain r²SCAN's. The spectrum is of independent electrons on a finer mesh, with the empty bands raised by HSE06's shift. Tauc's line is fitted where α is 30,000 to 200,000 per cm, and no gap is given where it ends well below the cells' lowest transitions. The index is at 633 nm, from ε∞ in a finite field, with that spectrum's dispersion.", "check_against_measurements": {"summary": "Against measurements on dense films and bulk glasses of oxides and oxynitrides, this method's mean error, and its root-mean-square error in a change, were: density 1% low and 5% (45 cases); Young's modulus 18% low and 21% (29 cases); index 1% high and 3% (34 cases); dielectric constant κ 3% low and 37% (76 cases); Tauc gap 13% low and 23% (31 cases, and 1 with no value). Over amorphous materials of all sorts, they were 1% high and 2% for 50 bond lengths, and 1% high and 13% for 53 coordination numbers. No formation energy or thermal conductivity was compared.", "properties": {"density": {"bar": "met", "least_change_taken_as_resolved": "12%"}, "Young's modulus": {"bar": "missed, with an error in a change of 21% (23% among films), against a bar of 11% and 64% for predicting no change", "least_change_taken_as_resolved": "26%"}, "refractive index": {"bar": "missed, with an error in a change of 4.1% among films, against a bar of 3.5% and 19% for predicting no change", "least_change_taken_as_resolved": "7%"}, "dielectric constant κ": {"bar": "missed, with an error in a change of 37% (45% among films), against a bar of 15% and 90% for predicting no change", "least_change_taken_as_resolved": "45%"}, "Tauc gap": {"bar": "missed, with an error in a change of 23%, against a bar of 9% and 39% for predicting no change", "least_change_taken_as_resolved": "26%"}, "mean bond length": {"bar": "missed, with an error in a change of 2.7% among films, against a bar of 2% and 22% for predicting no change", "least_change_taken_as_resolved": "4%"}, "mean coordination number": {"bar": "missed, with an error in a change of 13% (15% among films), against a bar of 10% and 69% for predicting no change", "least_change_taken_as_resolved": "17%"}}}, "atoms_in_the_cell": {"Al": 7, "N": 43, "O": 16, "Si": 32, "Zr": 3}, "density_g_per_cm3": 3.16, "youngs_modulus_gpa": 185.975, "mean_coordination": 4.119, "mean_bond_length_angstrom": 1.783, "formation_energy_ev_per_atom": -1.601, "static_dielectric_constant": 9.122, "refractive_index": 1.983, "tauc_gap_ev": 3.801, "bulk_modulus_gpa": 126.396, "shear_modulus_gpa": 74.107, "electronic_dielectric_constant": 3.812, "hse06_gap_between_levels_at_gamma_ev": 4.029, "failures": [], "structure_from_the_learned_potential": {"cubic_cell_side_angstrom": 10.528, "positions_angstrom": {"Al": [[8.671, 1.001, 1.893], [0.605, 2.653, 5.816], [3.787, 3.676, 6.715], [8.457, 4.441, 6.238], [5.51, 2.473, 4.134], [3.507, 9.504, 4.54], [6.982, 10.491, 4.976]], "N": [[5.752, 1.256, 8.62], [1.264, 0.06, 9.44], [10.38, 5.392, 10.452], [6.638, 8.876, 8.282], [7.29, 7.151, 10.437], [0.83, 9.463, 7.02], [4.335, 2.718, 2.628], [3.207, 2.032, 7.932], [5.808, 4.489, 3.773], [1.116, 2.819, 9.874], [7.523, 10.146, 0.522], [5.209, 5.089, 0.938], [9.251, 10.079, 8.563], [4.895, 4.056, 8.717], [8.048, 5.873, 4.962], [7.386, 4.432, 10.002], [4.778, 6.803, 9.296], [9.866, 0.817, 0.533], [1.569, 2.812, 4.256], [9.875, 4.919, 7.223], [1.221, 5.471, 4.838], [1.214, 8.763, 1.037], [6.218, 8.71, 2.019], [7.222, 1.513, 3.986], [4.245, 9.993, 7.294], [0.497, 1.683, 7.349], [9.89, 1.598, 3.143], [1.123, 3.989, 2.058], [7.145, 6.044, 7.951], [7.552, 8.74, 4.49], [0.977, 6.882, 7.294], [7.186, 3.396, 7.195], [4.644, 2.252, 5.768], [5.145, 7.153, 4.1], [7.515, 0.37, 6.693], [10.295, 7.804, 4.84], [2.588, 7.983, 5.19], [4.834, 9.503, 10.08], [8.838, 8.054, 6.847], [8.198, 1.844, 9.173], [1.919, 1.377, 1.6], [2.634, 5.116, 10.339], [1.838, 3.929, 6.996]], "O": [[1.579, 7.122, 2.803], [2.54, 8.248, 9.298], [9.003, 8.094, 1.81], [4.774, 0.459, 1.706], [9.348, 2.958, 5.467], [3.963, 2.195, 0.008], [4.22, 5.213, 5.988], [5.303, 9.842, 4.405], [7.655, 2.357, 1.302], [3.649, 7.674, 1.148], [8.399, 3.835, 3.34], [3.429, 5.077, 3.356], [10.395, 7.948, 9.704], [2.769, 0.269, 5.48], [7.567, 5.805, 2.11], [2.981, 9.509, 2.931]], "Si": [[6.437, 7.26, 8.876], [1.236, 4.347, 0.266], [7.45, 5.1, 3.586], [3.777, 0.984, 6.54], [0.002, 8.103, 6.524], [7.192, 1.748, 7.709], [4.689, 4.327, 2.385], [3.667, 1.65, 1.518], [2.462, 8.353, 2.025], [0.918, 2.288, 2.752], [1.304, 7.148, 4.461], [6.596, 4.503, 8.345], [4.206, 5.221, 9.966], [1.157, 8.961, 9.938], [4.689, 5.691, 4.549], [8.056, 9.448, 7.508], [5.381, 10.063, 8.525], [1.819, 4.393, 3.627], [6.848, 5.62, 0.668], [4.49, 2.335, 9.035], [6.043, 8.44, 3.718], [0.939, 1.261, 0.139], [7.619, 8.419, 1.084], [7.855, 2.908, 10.383], [5.727, 9.961, 0.96], [0.898, 5.322, 6.597], [1.585, 2.677, 8.213], [0.272, 0.157, 8.0], [8.714, 0.369, 9.924], [8.693, 2.411, 4.043], [8.554, 7.527, 5.137], [3.958, 8.037, 10.137]], "Zr": [[9.505, 6.224, 8.713], [0.015, 7.044, 1.175], [2.653, 8.563, 7.097]]}}, "structure_relaxed_by_dft": {"cubic_cell_side_angstrom": 10.527, "positions_angstrom": {"Al": [[8.668, 0.987, 1.904], [0.595, 2.66, 5.817], [3.77, 3.654, 6.715], [8.454, 4.446, 6.245], [5.507, 2.469, 4.123], [3.516, 9.498, 4.51], [6.987, 10.495, 4.974]], "N": [[5.768, 1.257, 8.627], [1.259, 0.06, 9.426], [10.374, 5.374, 10.451], [6.639, 8.879, 8.293], [7.303, 7.147, 10.432], [0.789, 9.476, 6.996], [4.334, 2.728, 2.621], [3.219, 2.034, 7.925], [5.806, 4.498, 3.767], [1.119, 2.813, 9.877], [7.517, 10.143, 0.537], [5.216, 5.094, 0.93], [9.248, 10.067, 8.579], [4.9, 4.055, 8.72], [8.043, 5.876, 4.97], [7.399, 4.436, 10.0], [4.775, 6.802, 9.298], [9.868, 0.803, 0.543], [1.566, 2.814, 4.266], [9.878, 4.937, 7.219], [1.231, 5.478, 4.838], [1.216, 8.761, 1.023], [6.21, 8.693, 2.03], [7.218, 1.522, 3.982], [4.258, 9.993, 7.311], [0.488, 1.693, 7.346], [9.884, 1.605, 3.144], [1.141, 3.975, 2.059], [7.133, 6.042, 7.944], [7.545, 8.741, 4.498], [0.99, 6.893, 7.285], [7.196, 3.394, 7.198], [4.636, 2.245, 5.753], [5.117, 7.167, 4.131], [7.532, 0.368, 6.694], [10.282, 7.785, 4.841], [2.578, 8.0, 5.17], [4.827, 9.502, 10.095], [8.822, 8.041, 6.856], [8.21, 1.845, 9.174], [1.922, 1.366, 1.601], [2.633, 5.12, 10.338], [1.838, 3.932, 6.998]], "O": [[1.57, 7.12, 2.791], [2.538, 8.255, 9.27], [9.002, 8.087, 1.819], [4.798, 0.478, 1.713], [9.347, 2.973, 5.463], [3.959, 2.188, 0.002], [4.219, 5.182, 5.984], [5.305, 9.849, 4.405], [7.679, 2.359, 1.295], [3.639, 7.656, 1.136], [8.398, 3.847, 3.339], [3.426, 5.086, 3.354], [10.395, 7.923, 9.701], [2.774, 0.221, 5.512], [7.562, 5.816, 2.114], [3.003, 9.508, 2.9]], "Si": [[6.432, 7.259, 8.871], [1.237, 4.342, 0.268], [7.449, 5.111, 3.591], [3.794, 0.979, 6.544], [10.515, 8.091, 6.531], [7.213, 1.746, 7.712], [4.685, 4.335, 2.374], [3.665, 1.653, 1.517], [2.459, 8.348, 2.012], [0.925, 2.28, 2.761], [1.299, 7.153, 4.455], [6.595, 4.501, 8.342], [4.204, 5.222, 9.961], [1.152, 8.955, 9.922], [4.686, 5.687, 4.554], [8.056, 9.445, 7.516], [5.388, 10.067, 8.545], [1.815, 4.393, 3.63], [6.856, 5.62, 0.666], [4.501, 2.335, 9.034], [6.04, 8.433, 3.731], [0.94, 1.248, 0.14], [7.615, 8.41, 1.093], [7.889, 2.919, 10.38], [5.721, 9.949, 0.974], [0.907, 5.331, 6.595], [1.583, 2.677, 8.215], [0.255, 0.167, 7.993], [8.712, 0.365, 9.933], [8.69, 2.419, 4.039], [8.546, 7.529, 5.143], [3.949, 8.037, 10.126]], "Zr": [[9.498, 6.216, 8.719], [0.013, 7.033, 1.181], [2.636, 8.63, 7.062]]}}, "run_times": ["melt and quench on the learned potential PET-MAD-S 1.6 (with VASP's single points, to correct its pressure), 6 runs (101 to 103 atoms): 5,178 to 6,531 s each on 4 vCPUs (AMD EPYC).", "r²SCAN+rVV10 relaxation in VASP, 6 runs (101 to 103 atoms): 173 to 356 s each on 16 vCPUs (AMD EPYC).", "r²SCAN response to a field in VASP, 4 runs (101 atoms): 612 to 1,602 s each on 16 vCPUs (AMD EPYC, Intel Xeon).", "r²SCAN+rVV10 force constants in VASP, 4 runs (101 atoms): 291 to 607 s each on 16 vCPUs (AMD EPYC).", "r²SCAN+rVV10 elastic constants in VASP, 6 runs (101 to 103 atoms): 608 to 950 s each on 16 vCPUs (AMD EPYC, Intel Xeon).", "HSE06 levels in VASP, 4 runs (101 atoms): 140 to 213 s each on 16 vCPUs (AMD EPYC).", "r²SCAN optical spectrum in VASP, 4 runs (101 atoms): 253 to 866 s each on 16 vCPUs (AMD EPYC)."]}